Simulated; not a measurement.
{"formula": "CaMo2O7", "space_group": "P2_1", "property": "infrared spectrum", "method": {"name": "r²SCAN, from the harmonic vibrations at Γ and the Born charges", "program": "dft", "known_error": "In our tests of r²SCAN on 200 measured infrared and Raman lines of 41 crystals, half of the frequencies were within 1.6% and nine in ten within 7%, soft ones worst, but no intensity was compared with a measurement."}, "notes": ["By symmetry, the optical modes are 29A + 28B, seen in both Raman and infrared spectra.", "Only a few kinds of bond are examined in naming a mode's motion, so it may also stretch others.", "The lines are at their harmonic, transverse frequencies. Stability away from Γ wasn't calculated. Intensities are areas, averaged over directions and for a mole of the formula as it's written. A relative one has the largest as 100. Brackets give the direction of the field that is absorbed. Only the main shares of the kinetic energy are given.", "The remaining notes are on the crystal's structure and ground state.", "In a wide-gap oxide of Ti, V, Nb, Ta, Mo or W, the gap in r²SCAN is typically 0 to 15% below the measured edge of absorption, by our tests."], "structure": {"cell": {"a": 6.99, "b": 7.333, "c": 7.359, "beta": 100.93}, "sites": [["Ca", "2a", 0.1264, 0, 0.0391], ["Mo", "2a", 0.2429, 0.1082, 0.5648], ["Mo", "2a", 0.3541, 0.5095, 0.0878], ["O", "2a", 0.1019, 0.0457, 0.7267], ["O", "2a", 0.1699, 0.9959, 0.3533], ["O", "2a", 0.1865, 0.6843, 0.012], ["O", "2a", 0.2056, 0.3163, 0.0663], ["O", "2a", 0.2274, 0.3369, 0.5315], ["O", "2a", 0.4765, 0.9905, 0.0546], ["O", "2a", 0.4925, 0.548, 0.3247]], "relaxed_in": "r²SCAN", "starting_structure": "a calculated one from the Alexandria database"}, "values": {"infrared_active_lines": 57, "strongest_line_cm-1": 770, "its_intensity_km_per_mol": 1789, "total_intensity_km_per_mol": 6308, "highest_polar_longitudinal_frequency_cm-1": 1009, "lines": [{"frequency_cm-1": 37, "symmetry": "B (⊥ b)", "relative_intensity": 0, "raman_active": true, "kinetic_energy": "Mo 52%, O 48%", "motion": "turns Mo₂O₇ groups"}, {"frequency_cm-1": 38, "symmetry": "A (∥ b)", "relative_intensity": 0, "raman_active": true, "kinetic_energy": "Mo 54%, O 41%", "motion": "shifts Mo₂O₇ groups"}, {"frequency_cm-1": 50, "symmetry": "A (∥ b)", "relative_intensity": 0, "raman_active": true, "kinetic_energy": "O 52%, Mo 37%"}, {"frequency_cm-1": 52, "symmetry": "B (⊥ b)", "relative_intensity": 0, "raman_active": true, "kinetic_energy": "O 68%, Mo 28%"}, {"frequency_cm-1": 59, "symmetry": "A (∥ b)", "relative_intensity": 0, "raman_active": true, "kinetic_energy": "O 52%, Mo 47%"}, {"frequency_cm-1": 70, "symmetry": "A (∥ b)", "relative_intensity": 0, "raman_active": true, "kinetic_energy": "O 61%, Mo 34%"}, {"frequency_cm-1": 73, "symmetry": "B (⊥ b)", "relative_intensity": 0, "raman_active": true, "kinetic_energy": "Mo 51%, O 45%"}, {"frequency_cm-1": 76, "symmetry": "B (⊥ b)", "relative_intensity": 0, "raman_active": true, "kinetic_energy": "O 90%", "motion": "bends Mo₂O₇ groups"}, {"frequency_cm-1": 81, "symmetry": "A (∥ b)", "relative_intensity": 0, "raman_active": true, "kinetic_energy": "O 58%, Mo 31%"}, {"frequency_cm-1": 106, "symmetry": "B (⊥ b)", "relative_intensity": 0, "raman_active": true, "kinetic_energy": "O 67%, Mo 23%"}, {"frequency_cm-1": 107, "symmetry": "B (⊥ b)", "relative_intensity": 1, "raman_active": true, "kinetic_energy": "O 61%, Ca 21%, Mo 18%", "motion": "bends Mo₂O₇ groups"}, {"frequency_cm-1": 107, "symmetry": "A (∥ b)", "relative_intensity": 0, "raman_active": true, "kinetic_energy": "O 68%, Mo 20%"}, {"frequency_cm-1": 118, "symmetry": "B (⊥ b)", "relative_intensity": 0, "raman_active": true, "kinetic_energy": "O 55%, Mo 24%, Ca 21%", "motion": "bends Mo₂O₇ groups"}, {"frequency_cm-1": 134, "symmetry": "A (∥ b)", "relative_intensity": 0, "raman_active": true, "kinetic_energy": "Ca 42%, O 36%, Mo 22%"}, {"frequency_cm-1": 154, "symmetry": "A (∥ b)", "relative_intensity": 1, "raman_active": true, "kinetic_energy": "O 85%"}, {"frequency_cm-1": 182, "symmetry": "A (∥ b)", "relative_intensity": 0, "raman_active": true, "kinetic_energy": "O 75%, Mo 19%", "motion": "bends Mo₂O₇ groups"}, {"frequency_cm-1": 187, "symmetry": "A (∥ b)", "relative_intensity": 2, "raman_active": true, "kinetic_energy": "O 45%, Ca 31%, Mo 24%", "motion": "bends Mo₂O₇ groups"}, {"frequency_cm-1": 192, "symmetry": "B (⊥ b)", "relative_intensity": 0, "raman_active": true, "kinetic_energy": "O 75%, Mo 18%", "motion": "bends Mo₂O₇ groups"}, {"frequency_cm-1": 195, "symmetry": "B (⊥ b)", "relative_intensity": 12, "raman_active": true, "kinetic_energy": "Ca 47%, O 38%, Mo 15%"}, {"frequency_cm-1": 197, "symmetry": "A (∥ b)", "relative_intensity": 0, "raman_active": true, "kinetic_energy": "O 65%, Ca 18%, Mo 17%", "motion": "bends Mo₂O₇ groups"}, {"frequency_cm-1": 200, "symmetry": "B (⊥ b)", "relative_intensity": 3, "raman_active": true, "kinetic_energy": "O 63%, Ca 24%", "motion": "bends Mo₂O₇ groups"}, {"frequency_cm-1": 212, "symmetry": "A (∥ b)", "relative_intensity": 2, "raman_active": true, "kinetic_energy": "O 61%, Ca 37%"}, {"frequency_cm-1": 217, "symmetry": "B (⊥ b)", "relative_intensity": 2, "raman_active": true, "kinetic_energy": "O 74%, Ca 18%", "motion": "bends Mo₂O₇ groups"}, {"frequency_cm-1": 234, "symmetry": "A (∥ b)", "relative_intensity": 4, "raman_active": true, "kinetic_energy": "O 56%, Ca 29%", "motion": "bends Mo₂O₇ groups"}, {"frequency_cm-1": 245, "symmetry": "B (⊥ b)", "relative_intensity": 0, "raman_active": true, "kinetic_energy": "Ca 51%, O 40%"}, {"frequency_cm-1": 271, "symmetry": "B (⊥ b)", "relative_intensity": 7, "raman_active": true, "kinetic_energy": "O 44%, Ca 40%, Mo 16%"}, {"frequency_cm-1": 272, "symmetry": "A (∥ b)", "relative_intensity": 0, "raman_active": true, "kinetic_energy": "Ca 43%, O 37%, Mo 19%"}, {"frequency_cm-1": 284, "symmetry": "A (∥ b)", "relative_intensity": 0, "raman_active": true, "kinetic_energy": "O 90%", "motion": "bends Mo₂O₇ groups"}, {"frequency_cm-1": 295, "symmetry": "B (⊥ b)", "relative_intensity": 1, "raman_active": true, "kinetic_energy": "O 87%", "motion": "bends Mo₂O₇ groups"}, {"frequency_cm-1": 303, "symmetry": "A (∥ b)", "relative_intensity": 0, "raman_active": true, "kinetic_energy": "O 92%", "motion": "bends Mo₂O₇ groups"}, {"frequency_cm-1": 320, "symmetry": "A (∥ b)", "relative_intensity": 0, "raman_active": true, "kinetic_energy": "O 75%", "motion": "bends Mo₂O₇ groups"}, {"frequency_cm-1": 322, "symmetry": "B (⊥ b)", "relative_intensity": 10, "raman_active": true, "kinetic_energy": "O 78%", "motion": "bends Mo₂O₇ groups"}, {"frequency_cm-1": 327, "symmetry": "A (∥ b)", "relative_intensity": 0, "raman_active": true, "kinetic_energy": "O 86%", "motion": "bends Mo₂O₇ groups"}, {"frequency_cm-1": 332, "symmetry": "B (⊥ b)", "relative_intensity": 3, "raman_active": true, "kinetic_energy": "O 82%", "motion": "bends Mo₂O₇ groups"}, {"frequency_cm-1": 340, "symmetry": "B (⊥ b)", "relative_intensity": 0, "raman_active": true, "kinetic_energy": "O 91%", "motion": "bends Mo₂O₇ groups"}, {"frequency_cm-1": 343, "symmetry": "A (∥ b)", "relative_intensity": 0, "raman_active": true, "kinetic_energy": "O 90%", "motion": "bends Mo₂O₇ groups"}, {"frequency_cm-1": 344, "symmetry": "B (⊥ b)", "relative_intensity": 0, "raman_active": true, "kinetic_energy": "O 89%", "motion": "bends Mo₂O₇ groups"}, {"frequency_cm-1": 351, "symmetry": "B (⊥ b)", "relative_intensity": 0, "raman_active": true, "kinetic_energy": "O 89%", "motion": "bends Mo₂O₇ groups"}, {"frequency_cm-1": 353, "symmetry": "A (∥ b)", "relative_intensity": 0, "raman_active": true, "kinetic_energy": "O 90%", "motion": "bends Mo₂O₇ groups"}, {"frequency_cm-1": 380, "symmetry": "A (∥ b)", "relative_intensity": 0, "raman_active": true, "kinetic_energy": "O 89%", "motion": "bends Mo₂O₇ groups"}, {"frequency_cm-1": 391, "symmetry": "B (⊥ b)", "relative_intensity": 4, "raman_active": true, "kinetic_energy": "O 84%", "motion": "bends Mo₂O₇ groups"}, {"frequency_cm-1": 494, "symmetry": "B (⊥ b)", "relative_intensity": 3, "raman_active": true, "kinetic_energy": "O 67%, Mo 32%", "motion": "stretches Mo–O symmetrically"}, {"frequency_cm-1": 497, "symmetry": "A (∥ b)", "relative_intensity": 0, "raman_active": true, "kinetic_energy": "O 67%, Mo 33%", "motion": "stretches Mo–O symmetrically"}, {"frequency_cm-1": 770, "symmetry": "B (⊥ b)", "relative_intensity": 100, "raman_active": true, "kinetic_energy": "O 84%, Mo 16%", "motion": "stretches Mo–O antisymmetrically"}, {"frequency_cm-1": 775, "symmetry": "A (∥ b)", "relative_intensity": 0, "raman_active": true, "kinetic_energy": "O 84%, Mo 16%", "motion": "stretches Mo–O antisymmetrically"}, {"frequency_cm-1": 855, "symmetry": "A (∥ b)", "relative_intensity": 54, "raman_active": true, "kinetic_energy": "O 80%, Mo 20%", "motion": "stretches Mo–O antisymmetrically"}, {"frequency_cm-1": 872, "symmetry": "A (∥ b)", "relative_intensity": 0, "raman_active": true, "kinetic_energy": "O 79%, Mo 21%", "motion": "stretches Mo–O antisymmetrically"}, {"frequency_cm-1": 882, "symmetry": "B (⊥ b)", "relative_intensity": 69, "raman_active": true, "kinetic_energy": "O 79%, Mo 21%", "motion": "stretches Mo–O antisymmetrically"}, {"frequency_cm-1": 893, "symmetry": "B (⊥ b)", "relative_intensity": 7, "raman_active": true, "kinetic_energy": "O 81%, Mo 18%", "motion": "stretches Mo–O antisymmetrically"}, {"frequency_cm-1": 898, "symmetry": "A (∥ b)", "relative_intensity": 0, "raman_active": true, "kinetic_energy": "O 80%, Mo 20%", "motion": "stretches Mo–O antisymmetrically"}, {"frequency_cm-1": 911, "symmetry": "B (⊥ b)", "relative_intensity": 21, "raman_active": true, "kinetic_energy": "O 81%, Mo 19%", "motion": "stretches Mo–O antisymmetrically"}, {"frequency_cm-1": 934, "symmetry": "A (∥ b)", "relative_intensity": 16, "raman_active": true, "kinetic_energy": "O 86%", "motion": "stretches Mo–O antisymmetrically"}, {"frequency_cm-1": 942, "symmetry": "B (⊥ b)", "relative_intensity": 10, "raman_active": true, "kinetic_energy": "O 87%", "motion": "stretches Mo–O"}, {"frequency_cm-1": 964, "symmetry": "B (⊥ b)", "relative_intensity": 2, "raman_active": true, "kinetic_energy": "O 97%", "motion": "stretches Mo–O"}, {"frequency_cm-1": 969, "symmetry": "A (∥ b)", "relative_intensity": 2, "raman_active": true, "kinetic_energy": "O 96%", "motion": "stretches Mo–O symmetrically"}, {"frequency_cm-1": 998, "symmetry": "A (∥ b)", "relative_intensity": 4, "raman_active": true, "kinetic_energy": "O 92%", "motion": "stretches Mo–O"}, {"frequency_cm-1": 1006, "symmetry": "B (⊥ b)", "relative_intensity": 0, "raman_active": true, "kinetic_energy": "O 89%", "motion": "stretches Mo–O"}]}, "ground_state": {"method": "r²SCAN", "program": "dft", "energy_above_hull_meV_per_atom": 98, "magnetic_order": "none"}, "notes_on_the_results": {"notes": ["The Born charges, as means over directions and each element's atoms, are 2.94 for Ca, 3.75 for Mo and −1.49 for O. A line's dipole needn't follow from the mean Born charges, since their principal values run from 3.14 to 4.70 for Mo and from −4.54 to −0.40 for O."]}, "run_times": {"this_property": ["r²SCAN DFPT Γ-point phonons, permittivity and Born charges with their ground state (20 atoms, 24 k-points, further k-points of its own for the field's response): 52 s on 16 vCPUs (AMD EPYC)."]}}